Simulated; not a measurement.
{"formula": "BaSiF6", "space_group": "R-3m", "property": "relaxed structure and formation energy", "method": {"name": "r²SCAN", "program": "dft", "known_error": "On oxides and halides in our tests, it missed measured formation enthalpies by 0.07 eV per atom and volumes by 1% on average. Its competing phases and elements may have used one too. Put on one zero, their energies agreed within 0.13 meV per atom in nine of ten, but about one magnetic run in fifty ended in another state."}, "notes": ["A learned potential took the relaxation's first steps, and DFT finished it. No distortion of lower symmetry was looked for, except any that an order of spins or orbitals brings, so the crystal may be unstable against one.", "The hull is built from a list of measured and predicted phases of these elements, in the same method. Most of those were relaxed by a learned potential and then loosely by DFT, which in a few left the potential's cell as it was.", "The formation energy is relative to bcc Ba, diamond Si and F₂ molecules.", "Our list of phases has no other structure of this formula, so none was compared.", "The gap of a halide in r²SCAN is typically 25 to 35% too narrow, by our tests."], "structure": {"cell": {"a": 7.199, "c": 6.981}, "sites": [["Ba", "3a", 0, 0, 0], ["Si", "3b", 0, 0, 0.5], ["F", "18h", 0.1099, 0.8901, 0.643]], "relaxed_in": "r²SCAN", "before_relaxation": {"source": "a measured one from the Crystallography Open Database", "space_group": "R-3m", "cell": {"a": 7.189, "c": 7.015}, "sites": [["Ba", "3a", 0, 0, 0], ["Si", "3b", 0, 0, 0.5], ["F", "18h", 0.1096, 0.8904, 0.6419]]}}, "values": {"formation_energy_eV_per_atom": -3.841, "energy_above_hull_meV_per_atom": 0, "cohesive_energy_eV_per_atom": 5.34, "band_gap_eV": 8.79, "gap_is_direct": true, "least_direct_gap_eV": 8.79, "density_g_per_cm3": 4.44, "volume_Å3_per_atom": 13.06, "magnetic_order": "none", "dimensions_of_bonding": 3, "is_polar": false, "nearest_neighbours_Å": {"Si–F": 1.69, "Ba–F": 2.79}, "neighbours": {"Ba": "12 F (6 at 2.79 and 6 at 2.84 Å)", "Si": "6 F at 1.69 Å [SiF₆ octahedron]", "F": "1 Si at 1.69 Å and 2 Ba at 2.79 and 2.84 Å"}, "shortest_distances_of_other_pairs_Å": {"Ba–Si": 3.49}, "lowest_mixture_of_other_formulas": [{"formula": "SiF4", "space_group": "I-43m", "share_of_atoms": 0.625, "formation_energy_eV_per_atom": -3.381, "structure_is_from": "the Materials Project"}, {"formula": "BaF2", "space_group": "Fm-3m", "share_of_atoms": 0.375, "formation_energy_eV_per_atom": -4.183, "structure_is_from": "the Materials Project"}], "energy_above_that_mixture_meV_per_atom": -159}, "measured": ["Measured at an unlisted temperature: a = 7.189 Å and c = 7.015 Å (Hoskins et al., Inorganica Chimica Acta 88, 217, 1984; COD 1530106). The relaxed volume is 0.2% smaller. In the measured cell, the relaxed fractional coordinates put every atom within 0.01 Å of its measured place.", "The measured enthalpy of formation is −3.825 eV per atom, taken here to be of the form with space group R-3m (quoted from Dean, Lange's Handbook of Chemistry, 1979).", "A measured enthalpy of formation is usually for about 298 K, and from the elements in their standard states. It includes zero-point motion and the heat that the compound and its elements take up from 0 K, which a calculated formation energy leaves out.", "Measured: density 4.29 g/cm³ (rhombohedral).", "Measured: density 4.29 g/cm³ (294 K).", "Measured: density 4.279 g/cm³.", "Measured: formation enthalpy -705.6 kcal/mol (298 K).", "Measured: formation enthalpy -2952 kJ/mol, or -3.825 eV/atom (standard-value table reproduced from Lange's Handbook).", "Measured: formation enthalpy -2894 kJ/mol (298 K).", "Measured: volume 13.08 Å³/atom (diffraction)."], "notes_on_the_results": {"notes": ["Through its 12 F, Ba shares faces with 2 Si, edges with 6 Ba, and corners with 6 Si. Through its 6 F, Si shares faces with 2 Ba, and corners with 6 Ba.", "The relaxed crystal is itself among the listed phases, one from the Materials Project, and the Materials Project or the COD lists a sample in its space group.", "No moments survive from a start with parallel spins.", "The band gap is direct, at Γ."]}, "run_times": {"relaxation_and_ground_state": ["r²SCAN single point, 2 runs (8 atoms): 9 s (432 k-points) and 10 s (100 k-points, spin-polarised) on 4 vCPUs (AMD EPYC).", "r²SCAN relaxation (8 atoms, 100 k-points, 5 steps): 8 s on 4 vCPUs (AMD EPYC).", "r²SCAN single point with band energies, 2 runs (8 atoms, 100 k-points): 6 s (bands at 3 k-points) and 14 s (bands at 82 k-points) on 4 vCPUs (AMD EPYC).", "Together these used 3.1 vCPU-minutes."]}}